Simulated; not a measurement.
{"formula": "La4As2TeSe", "space_group": "P2/m", "property": "Bader charges", "method": {"name": "r²SCAN+rVV10, with Bader's analysis of the density", "program": "our DFT code", "known_error": "In our tests on over 100 crystals, our DFT code's and VASP's mean charges of an element differed by 0.01 e in the median, and by about 0.3 e at most, in perchlorates, where our DFT code's match a calculation with all the electrons."}, "notes": ["A Bader charge is not an oxidation state: in a salt it's usually smaller, and in an alloy it also counts how the atoms share the space.", "Our own script averages the atoms' charges, and gives any maximum of the density on a bond between two like atoms of a non-metal or metalloid to those atoms.", "Electrons between the atoms, as in an electride, count as an atom's unless the density has a maximum there.", "The values leave out spin–orbit coupling."], "values": {"mean_charges_e": {"La": 1.6, "As": -1.8, "Te": -1.37, "Se": -1.44}, "mean_basin_volumes_Å3": {"La": 23.6, "As": 35.3, "Te": 41.1, "Se": 35.5}}, "structure": {"cell": {"a": 7.601, "b": 4.385, "c": 7.671, "beta": 109.22}, "sites": [["La", "2m", 0.2633, 0, 0.7698], ["La", "2n", 0.2514, 0.5, 0.2349], ["As", "1a", 0, 0, 0], ["As", "1e", 0.5, 0.5, 0], ["Te", "1f", 0, 0.5, 0.5], ["Se", "1g", 0.5, 0, 0.5]], "relaxed_in": "r²SCAN+rVV10", "starting_structure": "a calculated one from the Alexandria database"}, "ground_state": {"method": "r²SCAN+rVV10", "program": "our DFT code", "energy_above_hull_meV_per_atom": 13, "magnetic_order": "none"}, "run_times": {"this_property": ["Our DFT code, r²SCAN+rVV10 single point with Bader charges (8 atoms, 384 k-points): 21 s on 16 vCPUs (AMD EPYC)."]}}